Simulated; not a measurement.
{"formula": "MnCu2Zn8", "space_group": "P-1", "property": "orbital make-up of the electronic states", "method": {"name": "r²SCAN, with Löwdin's projections of the states", "program": "our DFT code", "known_error": "In our tests on 61 crystals, our DFT code and VASP agreed within 0.05 eV on a centre and 1 point on a share nine times in ten, but another choice of orbitals often changes a share by 10 to 60% of itself, and typically moves a centre by 0.1 eV, or by 0.3 for an early metal's d and 0.7 for a metal's p."}, "notes": ["Our DFT code projects the states on free atoms' orbitals, made orthogonal by Löwdin's method, and our own script averages over energy, so counts and shares are approximate.", "A shell's centre is the mean energy of the middle 80% of its filled states, over all its element's atoms, and its marks are the means around their 10% and 90% points. Its count includes its share of the bonds, so a formally empty shell has one too.", "In our tests against measurement (in arXiv:1505.05245 and arXiv:2007.11150), r²SCAN put the d states of Zn and Cd 1.6 to 3.2 eV too high.", "Energies are from the Fermi level, and states are counted down to −12 eV, or −17 for Zn 3d. A shell may have gaps between its marks, so its centre is a mean and needn't be a level. Weight in a distant band can pull a mark far out, and the centre too.", "Densities of states are of both spins, and are converged to about 5%, except beside narrow peaks and in dips. Those at the Fermi level are averaged over about 0.1 eV, so beside a steep edge they take in its tail.", "The remaining notes are on the crystal's structure and ground state.", "r²SCAN can give a metal moments that are too large, or that the real one lacks, and can choose the wrong order."], "caution": "Some of these results are doubtful; see the notes after them.", "values": {"filled_shells": {"Mn 3d": {"electrons_per_atom": 5.9, "centre_eV": -2.97, "lower_mark_eV": -4.7, "upper_mark_eV": -0.9}, "Cu 3d": {"electrons_per_atom": 9.8, "centre_eV": -3.53, "lower_mark_eV": -4.5, "upper_mark_eV": -2.7}, "Zn 3d": {"electrons_per_atom": 10.0, "centre_eV": -7.94, "lower_mark_eV": -8.6, "upper_mark_eV": -7.4}}, "states_at_the_fermi_level_per_eV_per_atom": 0.29, "mean_states_per_eV_per_atom_in_ranges_from_the_fermi_level": {"−1.5 to 0 eV": 0.3, "−0.3 to 0 eV": 0.31, "0 to 0.3 eV": 0.31, "0 to 1.5 eV": 0.34}, "shares_at_the_fermi_level_percent": {"Mn 3d": 22, "Cu 3d": 4, "Zn 3d": 2, "the rest": 72}, "states_at_the_fermi_level_per_eV_per_atom_of_its_element": {"Mn 3d": 0.71, "Cu 3d": 0.069, "Zn 3d": 0.008}}, "structure": {"cell": {"a": 4.55, "b": 4.671, "c": 7.068, "alpha": 96.09, "beta": 91.59, "gamma": 98.18}, "sites": [["Mn", "1a", 0, 0, 0], ["Cu", "2i", 0.3725, 0.1744, 0.7257], ["Zn", "2i", 0.0845, 0.5505, 0.1841], ["Zn", "2i", 0.1762, 0.0886, 0.3647], ["Zn", "2i", 0.2803, 0.6381, 0.5484], ["Zn", "2i", 0.4565, 0.7241, 0.9104]], "relaxed_in": "r²SCAN", "starting_structure": "a calculated one from the Alexandria database"}, "ground_state": {"method": "r²SCAN", "program": "our DFT code", "energy_above_hull_meV_per_atom": 61, "magnetic_order": "antiferromagnetic"}, "notes_on_the_results": {"notes": ["Within 1.5 eV of the Fermi level the density of states, per eV and atom and averaged over about 0.1 eV, is highest (0.47) at +1.40 eV. Within 1.5 eV of the Fermi level it is lowest (0.27) at +0.45 eV.", "The rest of the states lies in shells that aren't named, such as most elements' outer s, or in no orbital, as between the atoms. At the Fermi level it is so large that the named shells are a poor description. Most metals' empty p shells aren't projected on, so their neighbours' counts and shares take in part of that weight.", "The remaining notes are on the crystal's structure and ground state.", "A non-collinear magnetic order, of which none was calculated, is likely to be lower."]}, "run_times": {"this_property": ["Our DFT code, r²SCAN single point with density of states (22 atoms, 200 k-points, 1,080-point k-mesh for the density of states, spin-polarised): 2.5 min on 16 vCPUs (AMD EPYC)."]}}